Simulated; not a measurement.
{"formula": "Ti5Sn2C3", "space_group": "R-3m", "property": "relaxed structure and formation energy", "method": {"name": "r²SCAN", "program": "dft", "known_error": "On alloys and other crystals with few anions or none in our tests, it missed measured formation enthalpies by 0.05 eV per atom and volumes by 1.5% on average. Its competing phases and elements may have used any of our builds. Put on one zero, their energies agreed within 0.13 meV per atom in nine of ten, but about one magnetic run in fifty ended in another state."}, "notes": ["A learned potential took the relaxation's first steps, and DFT finished it. No distortion of lower symmetry was looked for, except any that an order of spins or orbitals brings, so the crystal may be unstable against one.", "The values with spin–orbit coupling rest on a further run, with no atom moved. All the others leave it out.", "The hull is built from a list of measured and predicted phases of these elements, in the same method. Most of those were relaxed by a learned potential and then loosely by DFT, which in a few left the potential's cell as it was.", "In our tests the cohesive energies of 22 transition metals missed by 0.4 eV per atom on average, and a compound carries its elements' errors in proportion.", "The states at the Fermi level are averaged over about 0.1 eV.", "A label such as Ti1 counts that element's sites, in the structure's order.", "Our list of phases has no other structure of this formula, so none was compared.", "r²SCAN puts grey tin, the reference for Sn, about 0.1 eV per atom too far below white tin, the metal (against the real difference in Mehl et al., arXiv:2010.07168). So a metal's formation energy can be about 0.1 eV too high for each Sn atom, as our fit to measured intermetallics also finds, with a wide scatter. That changes its energy above the hull only where elemental Sn is a competing phase."], "structure": {"cell": {"a": 3.149, "c": 48.572}, "sites": [["Ti", "3a", 0, 0, 0], ["Ti", "6c", 0, 0, 0.1895], ["Ti", "6c", 0, 0, 0.2855], ["Sn", "6c", 0, 0, 0.0957], ["C", "3b", 0, 0, 0.5], ["C", "6c", 0, 0, 0.3596]], "relaxed_in": "r²SCAN", "before_relaxation": {"source": "a calculated one, made by putting other elements into a structure from the Materials Project or the Crystallography Open Database and relaxing it with the learned potential PET-OMat", "space_group": "R-3m", "cell": {"a": 3.171, "c": 48.407}, "sites": [["Ti", "3a", 0, 0, 0], ["Ti", "6c", 0, 0, 0.1896], ["Ti", "6c", 0, 0, 0.2856], ["Sn", "6c", 0, 0, 0.0958], ["C", "3b", 0, 0, 0.5], ["C", "6c", 0, 0, 0.3598]]}}, "values": {"formation_energy_eV_per_atom": -0.855, "energy_above_hull_meV_per_atom": 0, "cohesive_energy_eV_per_atom": 6.13, "band_gap_eV": 0.0, "states_at_fermi_level_per_eV_per_atom": 0.33, "unenhanced_sommerfeld_coefficient_mJ_per_K2_per_mol_of_atoms": 0.79, "density_g_per_cm3": 6.12, "volume_Å3_per_atom": 13.9, "magnetic_order": "none", "formation_energy_with_spin_orbit_eV_per_atom": -0.855, "band_gap_with_spin_orbit_eV": 0.0, "states_at_fermi_level_with_spin_orbit_per_eV_per_atom": 0.33, "dimensions_of_bonding": 3, "is_polar": false, "nearest_neighbours_Å": {"Ti–C": 2.1, "Ti–Sn": 2.95}, "neighbours": {"Ti1": "6 C at 2.22 Å and 12 Ti (6 at 2.95 and 6 at 3.15 Å) [TiC₆ octahedron]", "Ti2": "3 C at 2.13 Å, 9 Ti (3 at 2.87 and 6 at 3.15 Å) and 3 Sn at 2.96 Å", "Ti3": "3 C at 2.10 Å, 9 Ti (3 at 2.95 and 6 at 3.15 Å) and 3 Sn at 2.95 Å", "Sn": "6 Ti (3 at 2.95 and 3 at 2.96 Å) and 6 Sn at 3.15 Å [anticuboctahedron]", "C1": "6 Ti at 2.13 Å [CTi₆ octahedron, angles 85 to 95°]", "C2": "6 Ti (3 at 2.10 and 3 at 2.22 Å) [CTi₆ octahedron, angles 86 to 97°]"}, "lowest_mixture_of_other_formulas": [{"formula": "Ti3SnC2", "space_group": "P6_3/mmc", "share_of_atoms": 0.6, "formation_energy_eV_per_atom": -0.892, "structure_is_from": "the Materials Project"}, {"formula": "Ti2SnC", "space_group": "P6_3/mmc", "share_of_atoms": 0.4, "formation_energy_eV_per_atom": -0.8, "structure_is_from": "the Materials Project"}], "energy_above_that_mixture_meV_per_atom": 0}, "notes_on_the_results": {"notes": ["Through its 6 C, Ti1 shares edges with 12 Ti, and corners with 6 Ti (Ti–C–Ti 175°). Through their 3 C, Ti2 and Ti3 each share edges with 3 Ti, and corners with 9 Ti (Ti–C–Ti 95 to 180°). That count leaves out Sn.", "The formation energy is relative to ω-Ti (lower in r²SCAN than its usual form), grey Sn and graphite.", "No lower state came from starting with parallel spins."]}, "run_times": {"relaxation_and_ground_state": ["The learned potential PET-MAD, first guess at the structure, which DFT may not use (10 atoms): 13 s on 4 vCPUs (Intel Xeon).", "r²SCAN single point, 5 runs (10 atoms): from 8 s (242 k-points, light settings) to 17 s (625 k-points) on 4 vCPUs (AMD EPYC), summing to 59 s.", "r²SCAN relaxation (10 atoms, 361 k-points, 5 steps): 9 s on 16 vCPUs (AMD EPYC).", "r²SCAN single point with band energies (10 atoms, 361 k-points, bands at 179 k-points): 10 s on 16 vCPUs (AMD EPYC).", "r²SCAN single point with density of states (10 atoms, 169 k-points, 1,352-point k-mesh for the density of states): 8 s on 16 vCPUs (AMD EPYC).", "r²SCAN+SOC single point with density of states (10 atoms, 169 k-points, 1,352-point k-mesh for the density of states): 15 s on 16 vCPUs (AMD EPYC).", "Together these used 16 vCPU-minutes."]}}